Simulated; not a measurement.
{"formula": "CaIn2SnO6", "space_group": "R3", "property": "spontaneous polarisation and its reversal", "method": {"name": "r²SCAN, by the Berry phase along a path from a relaxed non-polar structure, at 0 K", "program": "The DFT code, with our own scripts for that structure, the path, the branch and the barrier", "known_error": "In our tests on 22 ferroelectric phases, the polarisation at 0 K was typically 28% from the one measured at finite temperature and usually too high, by half or more in all five with barriers under 5 meV per atom. At worst it was 6.6 times the measured one in SrBi₂Ta₂O₉ and 3.5 times in Sn₂P₂S₆, or 1.9 and 2.3 times other published values, which we took up only after seeing those misses. No measurement tests the barrier or the field."}, "notes": ["The polarisation is the change from the reference, a non-polar structure halfway to the reversed crystal, on the one branch that the Berry phase follows over 7 points of a path from there to the crystal, which are interpolated and not relaxed. It is the charge that this route carries, and one that moves other atoms, or turns whole molecules, can give another size or the opposite sign.", "The reference was relaxed with its symmetry held, and is given with its own axes, origin and order of sites.", "The shifts of the crystal's sites run from the reference to the crystal, and are measured from the mean of the O atoms.", "The ideal field comes from the path's steepest slope of the energy against the polarisation, with the whole crystal turning over at once. Real crystals switch at far lower fields, by moving the walls between domains, if they don't break down first.", "Of four far references that were found, DFT was given only the two that a learned potential, PET-OMat, chose after relaxing each itself. No value here is the potential's.", "References were sought only in the crystal's primitive cell. An antipolar order that needs a larger cell wasn't tried, and could lie far lower, even below the crystal.", "Where a cation has a lone pair, as Pb, Bi and Sn can, r²SCAN can greatly overstate the polar distortion, as it did in PbTiO₃ and Sn₂P₂S₆.", "The values leave out spin–orbit coupling.", "The remaining notes are on the crystal's structure and ground state.", "The gap of an oxide of Zn, Cd, In or tetravalent Sn in r²SCAN is often half the real one."], "caution": "Some of these results are doubtful; see the notes after them.", "values": {"spontaneous_polarisation_μC_per_cm2": 87.9, "switching_barrier_upper_bound_meV_per_atom": 163, "polar_well_depth_upper_bound_meV_per_atom": 59.8, "ideal_switching_field_upper_bound_MV_per_cm": 84.1, "its_components_along_the_axes_μC_per_cm2": {"c": -87.9}, "quanta_between_branches_μC_per_cm2": {"c": 181}, "shifts_along_the_polarisation_Å": {"Ca": 0.43, "In1": 1.59, "In2": 0.21, "Sn": 0.24, "O1": -0.14, "O2": 0.14}, "reference_band_gap_eV": 2.54, "reference_energy_above_the_crystal_meV_per_atom": 59.8, "reference_structure": {"space_group": "R-3", "cell": {"a": 5.631, "c": 14.806}, "sites": [["Ca", "3a", 0, 0, 0], ["In", "6c", 0, 0, 0.2943], ["Sn", "3b", 0, 0, 0.5], ["O", "18f", 0.0009, 0.2851, 0.4111]]}}, "structure": {"cell": {"a": 5.53, "c": 14.744}, "sites": [["Ca", "3a", 0, 0, 0], ["In", "3a", 0, 0, 0.2156], ["In", "3a", 0, 0, 0.7206], ["Sn", "3a", 0, 0, 0.5128], ["O", "9b", 0.0118, 0.3579, 0.7827], ["O", "9b", 0.0635, 0.6897, 0.2755]], "relaxed_in": "r²SCAN", "starting_structure": "a calculated one from the Alexandria database"}, "ground_state": {"method": "r²SCAN", "program": "dft", "energy_above_hull_meV_per_atom": 35, "magnetic_order": "none"}, "notes_on_the_results": {"notes": ["The path has a hump, 46% of the way from the crystal to the reference. It may be far smaller or absent on a better path, and another route could be easier. Without the hump, the barrier would be the reference's own height.", "The path has a gap at every point that was calculated.", "Another reference, in space group R32, lies 239 meV per atom above the crystal. Its unrelaxed path's barrier is 239 meV per atom. By that route the polarisation would be 93.6 μC/cm² along +c, since other atoms end in other places, and so more or less charge is carried across the crystal.", "The search went on to far references, which take a large shear, or a shift of over 1.2 Å for some atom or 0.56 Å as a root mean square. Their paths' values are printed only for comparison, since a real crystal may well not switch by so long a route.", "A far one, in space group C2/m, lies 253 meV per atom above the crystal. Its unrelaxed path's barrier is 462 meV per atom, and it carries 93.6 μC/cm².", "A far one, in space group C2/m, lies 253 meV per atom above the crystal. Its unrelaxed path's barrier is 549 meV per atom, and it carries 93.6 μC/cm²."]}, "run_times": {"this_property": ["r²SCAN relaxation, 3 runs (10 atoms): from 10 s (5×5×5 k-mesh, 2 steps) to 14 s (4×4×4 k-mesh, 8 steps) on 4 vCPUs (AMD EPYC), summing to 36 s.", "r²SCAN relaxation, 6 runs (10 atoms): from 8 s to 14 s (both of those: 294 k-points, 2 steps) on 16 vCPUs (AMD EPYC), summing to 68 s.", "r²SCAN single point, 2 runs (10 atoms, 7×7×7 k-mesh): 13 to 14 s each on 4 vCPUs (AMD EPYC).", "r²SCAN single point with band energies, 6 runs (10 atoms): from 7 s (4×4×4 k-mesh, bands at 9 k-points) to 23 s (180 k-points, bands at 7 k-points) on 4 vCPUs (AMD EPYC), summing to 84 s.", "r²SCAN single point with band energies, 2 runs (10 atoms, 180 k-points, bands at 484 k-points): 9 to 11 s each on 16 vCPUs (AMD EPYC).", "r²SCAN single point with Berry-phase polarisation, 14 runs (10 atoms): from 11 s (6×6×6 k-mesh) to 31 s (8×8×8 k-mesh) on 4 vCPUs (AMD EPYC), summing to 4.9 min.", "r²SCAN single point with Berry-phase polarisation, 19 runs (10 atoms, 8×8×8 k-mesh): 13 to 25 s each on 16 vCPUs (AMD EPYC), summing to 6.2 min.", "The learned potential PET-OMat, screening of polarisation-switching paths (10 atoms, 4 paths): 15 s on 4 vCPUs (Intel Xeon).", "Together these used 2.6 vCPU-hours."]}}